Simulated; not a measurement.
{"formula": "LaPuNIBr2", "space_group": "C2/m", "property": "electric field gradients and quadrupole couplings", "method": {"name": "r²SCAN+rVV10", "program": "dft", "known_error": "In our tests on 74 crystals, none a known magnet or with a U, 83 quadrupole couplings lay typically 10% from the measured ones, but small ones can be far off, and in four salts with nearly degenerate d orbitals Fe's Mössbauer splittings were mostly 1.6 to 3 times too large."}, "notes": ["The gradients are for atoms at rest. Vzz is the tensor's principal value of largest size. A coupling is the size of eQVzz/h, for the isotope's tabulated quadrupole moment Q (Stone, IAEA, INDC(NDS)-0833, 2021). A site's number counts its element's sites in the structure's order.", "Spin–orbit coupling is left out, which can move the gradients at and beside Pu and I. In our tests it moved some heavy elements' by next to nothing, and Bi's in Bi₂Se₃ by over half.", "The gradients are those of the magnetic state, whose order, uneven filling of the orbitals or slight distortion can give a site a gradient or an asymmetry that the structure's symmetry forbids. Where it makes a site's atoms differ, the largest is given. An NQR line leaves out the hyperfine field of that order, which would split it.", "The remaining notes are on the crystal's structure and ground state.", "A partly filled 5f shell has several states in r²SCAN, and a calculation can end in one that is up to 0.1 eV per atom above the lowest, with another gap and another ranking of the magnetic orders.", "r²SCAN puts the filled 5f levels of plutonium too high and the empty ones too low, so the real gap may be much wider than r²SCAN's, as it was by 1.5 to 2 eV in our tests of three dioxides.", "With spin–orbit coupling a gap in r²SCAN+rVV10 is usually too narrow, so it needn't be nearer the real one than the gap without.", "r²SCAN+rVV10 can choose the wrong magnetic order, or give one to a crystal that really has none."], "caution": "Some of these results are doubtful; see the notes after them.", "values": {"sites": {"La": {"Vzz_1e21_V_per_m2": -7.85, "asymmetry": 0.79, "isotope": "139La", "quadrupole_coupling_size_MHz": 39.1, "highest_NQR_line_MHz": 7.82}, "Pu": {"Vzz_1e21_V_per_m2": null}, "N": {"Vzz_1e21_V_per_m2": 2.06, "asymmetry": 0.86, "isotope": "14N", "quadrupole_coupling_size_MHz": 1.02, "highest_NQR_line_MHz": 0.98}, "I": {"Vzz_1e21_V_per_m2": 6.3, "asymmetry": 0.14, "isotope": "127I", "quadrupole_coupling_size_MHz": 105, "highest_NQR_line_MHz": 31.3}, "Br1": {"Vzz_1e21_V_per_m2": 4.67, "asymmetry": 0.52, "Vzz_axis": "at 48° to its shortest bond (to Pu)", "isotope": "79Br", "quadrupole_coupling_size_MHz": 34.8, "highest_NQR_line_MHz": 18.2}, "Br2": {"Vzz_1e21_V_per_m2": 6.95, "asymmetry": 0.01, "Vzz_axis": "at 52° to its shortest bond (to Pu)", "isotope": "79Br", "quadrupole_coupling_size_MHz": 51.9, "highest_NQR_line_MHz": 25.9}}}, "structure": {"cell": {"a": 16.736, "b": 4.126, "c": 11.434, "beta": 118.33}, "sites": [["La", "4i", 0.1292, 0, 0.277], ["Pu", "4i", 0.4148, 0, 0.0434], ["N", "4i", 0.4324, 0, 0.8578], ["I", "4i", 0.3532, 0, 0.4824], ["Br", "4i", 0.061, 0, 0.7546], ["Br", "4i", 0.2257, 0, 0.1102]], "relaxed_in": "r²SCAN+rVV10", "starting_structure": "a calculated one from the Open Quantum Materials Database"}, "ground_state": {"method": "r²SCAN+rVV10", "program": "dft", "energy_above_hull_meV_per_atom": 11, "magnetic_order": "antiferromagnetic"}, "notes_on_the_results": {"notes": ["In 10²¹ V/m², Vzz comes out as +16.9 (asymmetry 0.64) at Pu. That isn't given as a value, since the f shell may be partly filled, and this calculation can't be relied on for which of its orbitals are filled.", "By Löwdin's projections, Br1's p orbital along the axis of Vzz holds 1.74 electrons, and the two across it 1.76 each on average; Br2's p orbital along the axis of Vzz holds 1.72 electrons, and the two across it 1.77 each on average. These counts move charge from anions to cations, so they compare only between sites with like neighbours, and to about 0.03 electron. In our tests an imbalance of under 0.2 electron followed the gradient poorly.", "Where the asymmetry is near 1, Vzz's sign and axis say little.", "The remaining notes are on the crystal's structure and ground state.", "The crystal's strongest bonds, judged by their lengths, formed layers before its relaxation, and now form a three-dimensional network.", "The ground state's moments on plutonium are the spins alone, without the orbital moments that spin–orbit coupling brings. The real moments on plutonium, and their order, may be quite different, or they may vanish."]}, "run_times": {"this_property": ["r²SCAN+rVV10 single point with electric field gradients (24 atoms, 72 k-points, spin-polarised): 17 min on 16 vCPUs (Intel Xeon).", "r²SCAN+rVV10 single point (24 atoms, 72 k-points, spin-polarised): 12 min on 16 vCPUs (Intel Xeon).", "Together these used 7.8 vCPU-hours."]}}